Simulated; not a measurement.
{"formula": "MgZn3Se4", "space_group": "I-42m", "property": "point defect", "of": {"defect": "interstitial Zn"}, "method": {"name": "r²SCAN supercell at one k-point, searched from several starting structures in PBEsol, corrected for its size, and set against HSE06's band edges", "program": "VASP 6.6.1, with our DFT code for the band edges and the permittivity, and pydefect 0.10.1 for the correction", "known_error": "This sort of defect wasn't checked systematically, but donors' levels deeper than 0.1 eV were 0.4 eV from measured ones on average, and anion vacancies' 0.6 eV; formation energies were 0.5 eV off for Schottky and Frenkel pairs, nearly all in halides, and a like calculation of neutral oxygen vacancies was 0.8 eV off."}, "notes": ["Charges from +2 to 0 were calculated, in a supercell of 48 atoms whose images lie 10.7 Å apart. There, at one mean-value k-point, away from Γ, VASP relaxed seven defect structures with PBEsol, and then, with r²SCAN, the best at each charge that the defect held. A relaxation stops, often at its first step in the second functional, once it is predicted to gain under 4 meV more in the first or 8 meV in the second, and that gain is counted. One that runs out of steps may have up to 50 meV left. The size correction (after Kumagai and Oba) uses a static permittivity of 8.7.", "The remaining notes are on the crystal's structure and ground state.", "The gap in r²SCAN is typically 20 to 30% too narrow, by our tests."], "caution": "Some of these results are doubtful; see the notes after them.", "values": {"host_band_gap_eV": 2.68, "stable_charges": [2, 1, 0], "further_charges_may_be_stable": true, "transition_levels": [{"charges": "+2/+1", "above_valence_band_eV": 2.15, "below_conduction_band_eV": 0.53}, {"charges": "+1/0", "above_valence_band_eV": 2.25, "below_conduction_band_eV": 0.43}], "formation_energy_with_fermi_level_at_valence_band_top_eV": {"+2": -1.19, "+1": 0.95, "0": 3.21}, "formation_energy_with_fermi_level_in_mid_gap_eV": 1.49, "growth_for_these_energies": {"favours_the_defect": "most", "chemical_potentials_from_elements_at_0_K_eV": {"Zn": 0.0}, "in_equilibrium_with": ["the phases into which the crystal would decompose, in its place", "elemental Zn"]}, "opposite_growth": {"chemical_potentials_from_elements_at_0_K_eV": {"Zn": -1.67}, "in_equilibrium_with": ["the phases into which the crystal would decompose, in its place", "solid ZnSe from the Materials Project", "solid MgSe₂ from the Materials Project"], "adds_to_formation_energy_eV": 1.67}, "unpaired_electrons": {"+2": 0, "+1": 1, "0": 0}, "capture_of_a_carrier": {"charge_before": 1, "captures": "hole", "zero_phonon_line_eV": 2.15, "relaxation_energy_eV": 0.54, "mean_phonon_energy_meV": 24, "huang_rhys_factor": 22.6, "classical_barrier_to_nonradiative_capture_eV": 1.19, "emission_peak_if_radiative_eV": 1.61, "emission_width_at_300_K_eV": 0.41}}, "structure": {"cell": {"a": 5.739, "c": 11.464}, "sites": [["Mg", "2a", 0, 0, 0], ["Zn", "2b", 0, 0, 0.5], ["Zn", "4d", 0, 0.5, 0.25], ["Se", "8i", 0.2422, 0.2422, 0.3718]], "relaxed_in": "r²SCAN", "starting_structure": "a calculated one from the Alexandria database"}, "ground_state": {"method": "r²SCAN", "program": "our DFT code", "energy_above_hull_meV_per_atom": 11, "magnetic_order": "none"}, "notes_on_the_results": {"notes": ["Aligned by the mean electrostatic potential, HSE06's valence-band top lies 0.34 eV below r²SCAN's, and its conduction-band bottom 0.16 eV above r²SCAN's, whose gap is 2.18 eV with the supercell's settings. Unless it is said below, a deep level stays put while those edges move, so its depth changes by that edge's shift.", "At a charge of +2, it has 4 Se at 2.47 Å and 1 Zn at 2.99 Å. At a charge of +1, with one unpaired electron and 34% of the atoms' spin on one Zn, it has 4 Se at 2.58 Å, 4 Zn at 2.91 to 2.96 Å and 2 Mg at 2.97 Å. At a charge of 0, it has 4 Se at 2.70 to 2.75 Å, 4 Zn at 2.79 to 2.89 Å and 2 Mg at 2.86 Å.", "These energies put the crystal 11 meV per atom above its competing phases of other formulas, which is within the functional's error, so it is taken as level with them, which narrows the chemical potentials' range or fixes them.", "At a charge of +1 the defect can capture a hole from the valence-band top, which frees 2.15 eV. The atoms then move, by 2.9 amu^½ Å in mass-weighted distance, and give 0.54 eV to phonons, so the emission peaks at 1.61 eV. Of that relaxation, 0.16 eV is the correction for the cell's size, mostly for the ions' polarisation beyond it. The motion and its forces are only those within the cell. By the forces that set off that motion, the phonons' mean energy is 24 meV, and so the Huang–Rhys factor is 23. That makes the band 0.27 eV wide at half its height in the cold, and 0.41 eV at 300 K. The two states' parabolas cross 1.2 eV up, which is the classical barrier to capture without light. Any error in HSE06's gap passes into these energies. Stiff modes rule the phonons' mean energy, so the Huang–Rhys factor is a lower bound. In our tests in GaN, this method's emission peaks were 0.15 to 0.9 eV too low.", "No run was made at a negative charge, since the search stops where PBEsol shows no level of the defect's own for more electrons, so such a state isn't ruled out.", "With the Fermi level less than 0.60 eV above the valence-band top its energy is below zero, so it would form until it had pushed the Fermi level back.", "The charge +1 is stable by only 0.05 eV, which is within this method's error, so it may not be stable at all. Each charge's spin was chosen in PBEsol, at a k-point that splits degenerate levels, so a higher one may be the true one. Only its likeliest places were calculated, so a lower one may have been missed. Only the nearest neighbours are listed, so longer bonds may be left out. HSE06 often makes so wide a gap too narrow, by a few tenths of an eV or, in the widest, by over 2 eV, so levels may lie further from one edge or both than is given, and one just inside the true gap may be missed. The edges' error also passes into the formation energies of charged states, and of those with a shallow or localised carrier."]}, "run_times": {"this_property": ["Our DFT code, r²SCAN single point (8 atoms, 75 k-points): 8 s on 4 vCPUs (Intel Xeon 6975P-C).", "Our DFT code, HSE06 single point with band energies (8 atoms, 75 k-points, bands at 1 k-point): 45 s on 16 vCPUs (Intel Xeon).", "Our DFT code, r²SCAN single point with band energies (8 atoms, 5×5×5 k-mesh, bands at 4 k-points): 6 s on 4 vCPUs (Intel Xeon 6975P-C).", "Our DFT code, r²SCAN DFPT Γ-point phonons, permittivity and Born charges with their ground state (8 atoms, 75 k-points, further k-points of its own for the field's response): 2.3 min on 4 vCPUs (Intel Xeon Platinum 8488C).", "pydefect, finite-size charge corrections, 9 runs: 2 s each on 4 vCPUs, summing to 18 s.", "Its runs, timed or not, include those on the perfect crystal, and any on an element, but not those behind its hull of competing phases."]}}